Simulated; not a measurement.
{"material": "amorphous SiO₂/largely crystalline HfO₂ with an oxide layer of 75% Tm and 25% Po", "family": "dipole layers between amorphous silica and largely crystalline hafnia", "design": {"dopant": "Po", "codopant": "Tm", "share": 75}, "added_cations_1e14_per_cm2": {"Po": 1.81, "Tm": 5.44}, "method": "Learned potentials made this structure. NEP89 quenched the two films, and PET-MAD relaxed them, and then, with every mass set to 25 u, melted the middle of the stack at 5000 K, held it at 3200 K for 4.5 ps, cooled it to 1400 K in 9 ps and then to 100 K, and relaxed it. r²SCAN in our DFT code at 500 eV (PAW, Γ point, dipole correction) then relaxed it for up to 12 steps, towards 0.12 eV/Å. Atoms tagged 0 stayed where the potentials put them, and those tagged 2 moved as one body. The undoped stacks' and crystalline oxides' values were calculated beforehand in our DFT code, with the same PAW files. A threshold shift is the vacuum step of a blank, which is the same stack with a layer of HfO₂, less this stack's. The learned potential is poor for open 4f shells, so it melted Lu in place of Tm, and only the DFT relaxation tells the two apart. There Tm is trivalent, with its 4f electrons held in the core, so their levels are left out of the gap.", "check_against_measurements": "This method missed its check: for six elements, differences between mean shifts were 0.32 V off, where 0.25 was allowed and predicting no change gives 0.44. That supports a large change's direction, and not its size. The other quantities are unchecked. No measured shift was compared for Po. No measured shift was compared for Tm.", "limits": "There is no silicon channel, gate metal or fixed charge, and the layer was put at the interface by hand. The potentials have no explicit long-range electrostatics. PET-MAD's energies favour large dipoles more than r²SCAN's do, so it probably exaggerates differences between layers. The slab's free faces can set its gap. The melt's height is fixed by an assumed volume for each oxide, which the added thickness mostly repeats.", "note": "This is one small glass. Its step scatters from glass to glass by 0.6 to 1.2 V, depending on the layer, so only the mean of many is a prediction. A state's shares are as our DFT code divides it among the atoms, and another division would give other shares.", "caution": "Some of these results are doubtful; see the notes after them.", "zero_of_the_shifts": "The blank only adds HfO₂ to HfO₂, which should shift nothing, yet its vacuum step lies 0.26 ± 0.05 V from that of the stack with no layer, for an unknown cause. So the zero of these shifts is unsure by about that much, and those from the blank were mostly more negative than the measured ones.", "threshold_shift_of_all_cells_V": {"mean": -0.529, "standard_error": 0.073, "cells": 125, "mean_from_the_stack_with_no_layer": -0.262}, "r2SCAN": {"vacuum_step_hafnia_less_silica_eV": -1.9, "slab_gap_eV": 3.283, "highest_filled_state_shares": {"O": 0.95, "Si": 0.03, "Hf": 0.01, "Tm": 0.01, "Po": 0.0}, "lowest_empty_state_shares": {"O": 0.47, "Si": 0.04, "Hf": 0.0, "Tm": 0.02, "Po": 0.47}, "threshold_shift_V": 0.256, "largest_force_left_eV_per_angstrom": 0.115, "dopants": {"Po": {"effective_coordination_number": 3.09, "oxygen_bond_angstrom": 2.02, "share_of_its_oxygens_on_Si": 0.5, "share_of_its_oxygens_on_Hf": 0.17}, "Tm": {"effective_coordination_number": 4.8, "oxygen_bond_angstrom": 2.196, "share_of_its_oxygens_on_Si": 0.32, "share_of_its_oxygens_on_Hf": 0.64}}, "Si_O_Si_bridges": 42, "oxygens_on_one_Si": 13, "O_O_bonds": 0}, "structure_from_the_learned_potentials": {"cell_angstrom": [10.5, 10.5, 29.0], "elements": "O O O O O O Si Si Si O O O Si O Si Si Si Si O O O O O Si O O O Si O O Si O O O Si O O O Si O O Si O O O O O Si Si O Si O O O O O Si O O Si O Si O Si Si Si O O Si O O O O Hf Hf O Hf Hf O O Hf O O O Hf O O O O O O O Hf O Hf O O O O O Hf Hf O O O Hf Hf Hf O Hf O Hf O O O Hf O Hf O O O O O Hf O O O O O Hf O O Hf O Hf O O O Hf O O Hf Hf O O Tm O Po O O Tm O O O O Tm O Po O Tm Tm O O Tm O", "tags": "110011000000110100011000011101011011011011000001000010111000010101010111122221121222212121222121212221222112111121121212212111122212111111112212111111111111111111111", "positions_angstrom": [[1.483, 7.165, 13.634], [9.881, 9.001, 14.421], [2.245, 6.961, 5.887], [9.739, 0.756, 5.1], [0.118, 1.486, 10.619], [6.627, 10.382, 10.385], [4.377, 3.445, 6.668], [8.325, 4.834, 6.449], [2.793, 5.748, 6.815], [3.972, 4.904, 6.036], [1.731, 2.239, 8.738], [9.006, 8.667, 5.428], [3.078, 4.055, 11.807], [5.49, 7.561, 13.073], [6.05, 4.673, 8.676], [7.415, 0.434, 11.779], [5.438, 9.182, 6.505], [8.047, 7.608, 6.225], [8.058, 1.578, 6.871], [1.984, 4.737, 12.756], [3.569, 7.617, 10.475], [2.16, 9.079, 7.638], [0.265, 2.458, 6.677], [9.608, 6.411, 8.46], [4.755, 3.789, 8.229], [6.881, 3.906, 9.81], [6.282, 6.678, 19.247], [10.407, 10.42, 10.994], [3.973, 8.956, 5.829], [4.295, 3.628, 12.775], [6.451, 1.424, 6.749], [6.758, 2.068, 11.678], [3.45, 2.49, 15.834], [10.213, 9.863, 7.307], [9.878, 4.867, 10.999], [0.577, 4.107, 10.239], [1.187, 9.284, 5.23], [5.54, 6.058, 9.353], [4.377, 8.683, 16.315], [9.506, 5.06, 7.561], [9.306, 6.018, 9.992], [0.906, 5.715, 13.438], [5.422, 9.258, 8.148], [1.712, 4.614, 7.287], [3.032, 2.526, 6.555], [6.487, 8.022, 6.098], [5.645, 2.652, 6.037], [3.939, 6.321, 9.653], [9.346, 2.083, 6.011], [3.34, 6.514, 8.128], [2.411, 8.58, 6.102], [6.914, 4.845, 7.296], [6.415, 10.046, 12.855], [8.411, 7.38, 7.834], [0.678, 9.525, 9.777], [8.435, 1.01, 13.044], [1.208, 2.598, 10.215], [0.404, 7.352, 8.231], [8.251, 6.157, 5.512], [1.647, 2.975, 7.309], [6.047, 0.08, 5.945], [5.195, 9.166, 13.441], [5.942, 1.275, 8.282], [7.241, 3.562, 11.341], [10.173, 9.781, 5.686], [5.502, 0.026, 9.235], [8.738, 3.546, 5.527], [4.061, 0.208, 9.908], [0.667, 8.96, 8.251], [3.477, 5.006, 10.553], [8.093, 1.25, 18.854], [2.448, 2.652, 11.245], [5.294, 1.636, 19.373], [2.103, 4.332, 22.367], [9.1, 4.326, 22.373], [0.351, 0.191, 22.076], [0.356, 6.916, 23.469], [7.403, 8.47, 19.67], [5.673, 9.525, 20.202], [7.354, 5.441, 22.089], [0.298, 10.212, 19.471], [7.354, 0.192, 22.082], [5.606, 5.772, 23.9], [0.336, 2.913, 21.885], [3.852, 1.663, 23.468], [0.191, 8.222, 18.977], [2.101, 0.523, 23.886], [2.784, 8.59, 15.867], [5.6, 2.96, 23.853], [0.133, 7.038, 16.534], [2.111, 8.216, 23.832], [3.87, 8.165, 21.88], [0.347, 1.664, 23.468], [0.972, 10.026, 12.155], [3.861, 6.918, 23.468], [0.293, 4.981, 14.747], [9.107, 8.213, 23.846], [0.992, 0.771, 14.913], [2.107, 5.776, 23.892], [2.095, 2.962, 23.835], [5.606, 9.578, 22.364], [0.492, 6.639, 20.056], [9.103, 0.518, 23.893], [3.856, 0.192, 22.074], [5.611, 8.214, 23.843], [7.88, 5.408, 19.164], [6.998, 2.509, 19.901], [5.606, 4.327, 22.376], [2.181, 9.919, 20.2], [4.647, 2.693, 17.602], [2.348, 6.914, 18.963], [9.584, 0.42, 14.467], [5.598, 0.518, 23.891], [0.38, 1.612, 18.956], [6.707, 4.798, 12.362], [7.35, 1.664, 23.475], [6.947, 3.521, 18.11], [9.102, 9.577, 22.366], [4.927, 7.222, 16.588], [9.109, 5.77, 23.897], [3.86, 2.913, 21.887], [10.223, 5.324, 18.717], [3.858, 5.44, 22.084], [1.555, 8.032, 17.44], [8.513, 0.129, 16.078], [5.918, 1.673, 16.394], [5.19, 9.384, 15.079], [9.094, 2.961, 23.851], [7.348, 2.911, 21.89], [2.104, 9.582, 22.36], [9.027, 9.661, 20.308], [0.353, 5.438, 22.083], [4.026, 0.008, 19.405], [1.893, 4.62, 20.256], [0.42, 3.504, 19.467], [8.907, 3.84, 20.194], [7.785, 8.591, 17.814], [8.855, 6.836, 20.156], [10.103, 4.816, 16.561], [5.848, 4.308, 20.293], [0.35, 8.163, 21.883], [7.359, 6.918, 23.475], [7.83, 1.771, 16.992], [7.36, 8.162, 21.885], [8.849, 3.711, 11.416], [4.258, 5.776, 19.53], [0.999, 3.633, 17.468], [7.324, 6.715, 12.762], [8.199, 5.716, 17.165], [9.163, 3.025, 16.254], [6.116, 5.575, 16.424], [7.548, 6.679, 14.761], [1.021, 10.006, 17.54], [8.857, 10.094, 11.167], [3.682, 9.506, 12.945], [2.868, 9.457, 10.912], [4.471, 4.659, 17.787], [4.909, 2.419, 14.343], [3.13, 1.531, 18.276], [1.534, 1.599, 16.819], [1.637, 9.157, 14.042], [10.158, 5.742, 12.333], [5.716, 4.035, 15.122], [8.764, 8.08, 16.074], [4.255, 9.504, 17.731]]}, "structure_after_r2SCAN": {"cell_angstrom": [10.5, 10.5, 29.0], "elements": "O O O O O O Si Si Si O O O Si O Si Si Si Si O O O O O Si O O O Si O O Si O O O Si O O O Si O O Si O O O O O Si Si O Si O O O O O Si O O Si O Si O Si Si Si O O Si O O O O Hf Hf O Hf Hf O O Hf O O O Hf O O O O O O O Hf O Hf O O O O O Hf Hf O O O Hf Hf Hf O Hf O Hf O O O Hf O Hf O O O O O Hf O O O O O Hf O O Hf O Hf O O O Hf O O Hf Hf O O Tm O Po O O Tm O O O O Tm O Po O Tm Tm O O Tm O", "tags": "110011000000110100011000011101011011011011000001000010111000010101010111122221121222212121222121212221222112111121121212212111122212111111112212111111111111111111111", "positions_angstrom": [[1.738, 7.124, 13.358], [10.061, 8.817, 14.341], [2.245, 6.961, 5.887], [9.739, 0.756, 5.1], [0.167, 1.474, 10.647], [6.687, 10.437, 10.363], [4.377, 3.445, 6.668], [8.325, 4.834, 6.449], [2.793, 5.748, 6.815], [3.972, 4.904, 6.036], [1.731, 2.239, 8.738], [9.006, 8.667, 5.428], [3.208, 3.972, 11.752], [5.681, 7.57, 12.986], [6.05, 4.673, 8.676], [7.499, 0.452, 11.76], [5.438, 9.182, 6.505], [8.047, 7.608, 6.225], [8.058, 1.578, 6.871], [2.118, 4.599, 12.741], [3.608, 7.601, 10.466], [2.16, 9.079, 7.638], [0.265, 2.458, 6.677], [9.608, 6.411, 8.46], [4.755, 3.789, 8.229], [6.882, 3.886, 9.8], [6.61, 6.552, 19.106], [10.449, 10.406, 10.994], [3.973, 8.956, 5.829], [4.455, 3.522, 12.671], [6.451, 1.424, 6.749], [6.834, 2.1, 11.741], [3.728, 2.356, 15.697], [10.213, 9.863, 7.307], [9.95, 4.852, 10.967], [0.652, 4.093, 10.229], [1.187, 9.284, 5.23], [5.572, 6.071, 9.336], [4.626, 8.536, 16.238], [9.506, 5.06, 7.561], [9.34, 6.017, 9.997], [1.094, 5.687, 13.317], [5.422, 9.258, 8.148], [1.712, 4.614, 7.287], [3.032, 2.526, 6.555], [6.487, 8.022, 6.098], [5.645, 2.652, 6.037], [3.972, 6.307, 9.637], [9.346, 2.083, 6.011], [3.34, 6.514, 8.128], [2.411, 8.58, 6.102], [6.914, 4.845, 7.296], [6.494, 10.096, 12.833], [8.411, 7.38, 7.834], [0.716, 9.522, 9.778], [8.563, 0.989, 13.01], [1.259, 2.578, 10.223], [0.404, 7.352, 8.231], [8.251, 6.157, 5.512], [1.647, 2.975, 7.309], [6.047, 0.08, 5.945], [5.331, 9.141, 13.393], [5.942, 1.275, 8.282], [7.295, 3.585, 11.322], [10.173, 9.781, 5.686], [5.54, 0.022, 9.232], [8.738, 3.546, 5.527], [4.11, 0.194, 9.926], [0.667, 8.96, 8.251], [3.541, 4.97, 10.517], [8.432, 1.257, 18.744], [2.535, 2.585, 11.201], [5.614, 1.523, 19.226], [2.387, 4.204, 22.279], [9.384, 4.198, 22.285], [0.636, 0.063, 21.987], [0.641, 6.788, 23.38], [7.68, 8.382, 19.573], [5.949, 9.416, 20.106], [7.639, 5.313, 22.0], [0.563, 10.152, 19.398], [7.639, 0.064, 21.994], [5.89, 5.644, 23.811], [0.62, 2.785, 21.796], [4.137, 1.535, 23.38], [0.491, 8.157, 18.935], [2.386, 0.395, 23.797], [3.048, 8.407, 15.761], [5.884, 2.832, 23.764], [0.52, 7.007, 16.521], [2.396, 8.088, 23.743], [4.155, 8.037, 21.791], [0.632, 1.536, 23.379], [0.972, 10.016, 12.196], [4.146, 6.79, 23.379], [0.515, 5.061, 14.684], [9.391, 8.085, 23.757], [1.205, 0.628, 14.838], [2.392, 5.648, 23.803], [2.379, 2.834, 23.746], [5.891, 9.45, 22.275], [0.773, 6.584, 20.008], [9.387, 0.39, 23.805], [4.14, 0.064, 21.985], [5.896, 8.086, 23.755], [8.242, 5.338, 19.05], [7.278, 2.465, 19.788], [5.89, 4.199, 22.288], [2.458, 9.837, 20.116], [4.929, 2.556, 17.454], [2.631, 6.821, 18.961], [9.829, 0.247, 14.286], [5.882, 0.39, 23.802], [0.721, 1.543, 18.875], [6.801, 4.856, 12.313], [7.635, 1.536, 23.387], [7.259, 3.528, 18.005], [9.386, 9.449, 22.278], [5.243, 7.103, 16.492], [9.394, 5.642, 23.809], [4.145, 2.785, 21.798], [10.525, 5.252, 18.666], [4.143, 5.312, 21.995], [1.915, 8.001, 17.448], [8.894, 0.143, 15.986], [6.263, 1.612, 16.282], [5.384, 9.332, 15.034], [9.378, 2.833, 23.762], [7.633, 2.783, 21.802], [2.389, 9.454, 22.271], [9.295, 9.579, 20.224], [0.637, 5.31, 21.994], [4.304, -0.089, 19.321], [2.228, 4.472, 20.18], [0.731, 3.424, 19.388], [9.202, 3.765, 20.119], [8.077, 8.591, 17.737], [9.146, 6.777, 20.078], [10.474, 4.805, 16.518], [6.097, 4.195, 20.217], [0.635, 8.035, 21.794], [7.643, 6.79, 23.386], [8.177, 1.757, 16.876], [7.645, 8.034, 21.796], [8.904, 3.71, 11.366], [4.552, 5.644, 19.443], [1.343, 3.576, 17.398], [7.49, 6.711, 12.739], [8.567, 5.747, 17.065], [9.463, 3.092, 16.217], [6.437, 5.437, 16.388], [7.742, 6.602, 14.7], [1.304, 9.939, 17.473], [8.901, 10.051, 11.133], [3.807, 9.473, 12.924], [2.899, 9.437, 10.897], [4.747, 4.52, 17.705], [5.177, 2.372, 14.208], [3.436, 1.367, 18.128], [1.79, 1.513, 16.716], [1.853, 9.048, 14.024], [10.284, 5.704, 12.296], [5.977, 3.966, 15.002], [9.07, 7.913, 16.051], [4.411, 9.286, 17.691]]}, "notes_on_the_results": {"known_limit": "Where our DFT code holds a lanthanide's 4f shell in the core, it uses pslibrary's PAW files with an added f projector. That projector was set by agreement with VASP, so a repeat in VASP isn't wholly independent. "}, "run_times": ["melt and quench of 2 cells with the learned potential PET-MAD, 64 runs (165 atoms): 2,279 to 7,648 s each on 4 vCPUs (AMD EPYC, Intel Xeon).", "r²SCAN relaxation in our DFT code, 127 runs (165 atoms): 363 to 1,879 s each on 16 vCPUs (AMD EPYC, Intel Xeon).", "HSE06 single point in our DFT code, 4 runs (165 atoms): 775 to 1,304 s each on 16 vCPUs (AMD EPYC, Intel Xeon)."]}